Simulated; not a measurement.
{"formula": "K2La2SnS6", "space_group": "C2/m", "property": "effective masses", "method": {"name": "r²SCAN+rVV10 without spin–orbit coupling or phonons, as the bare bands' conductivity masses, averaged over each edge's carriers at 300 K", "program": "The DFT code and BoltzTraP2 26.3.1", "known_error": "In our tests against HSE06 with spin–orbit coupling, r²SCAN's mean masses were 8% off for the electrons of 12 semiconductors and 13% off for the holes of nine, which were mostly too light."}, "notes": ["A carrier's mass is the harmonic mean over directions.", "The distance to the next band is the least at one k-point, among the states within 0.1 eV of the edge.", "Coordinates of k are in the reciprocal axes of the conventional cell.", "The remaining notes are on the crystal's structure and ground state.", "The gap in r²SCAN+rVV10 is typically 20 to 30% too narrow, by our tests."], "caution": "Some of these results are doubtful; see the notes after them.", "values": {"electron_mass_mₑ": 0.92, "electron_masses_by_direction_mₑ": {"along b": 0.63, "at 2° from a": 0.65, "at 2° from the normal to the ab plane": 8.2}, "electron_density_of_states_mass_mₑ": 2.0, "effective_density_of_conduction_states_at_300_K_per_cm3": 7.1e+19, "conduction_bottom_at": "near k = (0.33, 1, −0.24)", "distance_to_the_next_conduction_band_eV": 1.56, "hole_mass_mₑ": 2.5, "hole_masses_by_direction_mₑ": {"at 7° from the normal to the bc plane": 1.9, "along b": 1.9, "at 7° from c": 6.8}, "hole_density_of_states_mass_mₑ": 5.1, "effective_density_of_valence_states_at_300_K_per_cm3": 2.9e+20, "valence_top_at": "zone-boundary point k = (0.5, 0.5, −0.5)", "distance_to_the_next_valence_band_eV": 0.01}, "structure": {"cell": {"a": 7.158, "b": 12.168, "c": 7.779, "beta": 107.86}, "sites": [["K", "4g", 0, 0.1713, 0], ["La", "4h", 0, 0.3334, 0.5], ["Sn", "2c", 0, 0, 0.5], ["S", "4i", 0.2268, 0, 0.3008], ["S", "8j", 0.2212, 0.1537, 0.7024]], "relaxed_in": "r²SCAN+rVV10", "starting_structure": "a calculated one from the Alexandria database"}, "ground_state": {"method": "r²SCAN+rVV10", "program": "dft", "energy_above_hull_meV_per_atom": 96, "magnetic_order": "none"}, "notes_on_the_results": {"notes": ["HSE06 puts the valence top at zone-boundary point k = (0, 1, 0), so the holes' masses may differ from these."]}, "run_times": {"this_property": ["r²SCAN+rVV10 single point with band energies, 6 runs (11 atoms, 30 k-points): from 9 s (bands at 55 k-points) to 28 s (bands at 320 k-points) on 16 vCPUs (Intel Xeon), summing to 1.9 min.", "BoltzTraP2, band interpolation and Boltzmann transport (11 atoms, 7 bands, 608 irreducible k-points): 22 s on 4 vCPUs (AMD EPYC).", "Together these used 32 vCPU-minutes."]}}